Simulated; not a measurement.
{"title": "C₃H₈(g) → CH(CH₃)₂* + H*, at two neighbouring atoms of a step's edge (bare Si and bare Si) on otherwise H-covered 4H-SiC(000-1) with bilayer steps", "sort": "dissociative adsorption", "process": "epitaxy on 4H-SiC from the vapour, or its doping, pretreatment or contamination", "equation": "C₃H₈(g) → CH(CH₃)₂* + H*", "surface": "H-covered 4H-SiC(000-1) with bilayer steps: the face that ends in C, with a strip of the top bilayer, four zigzag chains wide, that runs along ⟨11-20⟩ and repeats every eight. The slab is two atomic layers thinner between the strips. The site is at the edge that ends in atoms with one dangling bond each. At the other edge, a top atom of Si is bonded to the lower terrace, and one of C bears two H. The terraces are far narrower than an off-axis wafer's, and only one of the polytype's two sorts of bilayer is on top. Each dangling bond bears H, except at the reacting site. The site is two neighbouring atoms of a step's edge (Si and Si), which are bare. What it costs to uncover a site isn't counted. In the equation, * marks a group on the surface.", "molecules": ["propane"], "series": [{"series": "dissociative adsorption, as the face changes (reaction: C₃H₈(g) → CH(CH₃)₂* + H*; crystal: 4H-SiC; cover of the other sites: H)", "what_changes": "the face", "here": "(000-1) with bilayer steps, at two neighbouring atoms of a step's edge (bare Si and bare Si)"}, {"series": "dissociative adsorption, as the reaction changes (crystal: 4H-SiC; face: (000-1) with bilayer steps; cover of the other sites: H; at two neighbouring atoms of a step's edge (bare Si and bare Si))", "what_changes": "the reaction", "here": "C₃H₈(g) → CH(CH₃)₂* + H*"}, {"series": "dissociative adsorption, as the site changes (reaction: C₃H₈(g) → CH(CH₃)₂* + H*; crystal: 4H-SiC; face: (000-1) with bilayer steps; cover of the other sites: H)", "what_changes": "the site", "here": "at two neighbouring atoms of a step's edge (bare Si and bare Si)"}], "method": {"slab": "The slab has 6 atomic layers, and was built at the bulk's r²SCAN+rVV10 lattice constants. Its lowest two layers are held, as is the underside's ending of H. The top's reconstruction and cover were chosen, and weren't tested against others. For this record DFT relaxed all but the 96 held atoms of the slab's 230 (Si₈₀C₈₀H₇₀), in a periodic cell of 12.30 by 21.30 Å at 90° (2.62 nm²) that is 22.5 Å high.", "dft": "Plane-wave PAW DFT in our DFT code, with a cutoff of 510 eV (around which the plane waves fade out), the single k-point (0.25, 0.25), Gaussian smearing of 0.02 eV and a dipole correction. Each gas is one molecule in a box, at the same cutoff. Structures were converged on r²SCAN+rVV10's own forces, to 0.03 eV/Å unless a doubt says otherwise, by our optimiser, in which a learned potential only chooses the next point. Each energy is then a single point with a search for lower electronic states, magnetic ones included. The values in HSE06-D3(BJ), rev-vdW-DF2, RPBE and ωB97M-V are such single points on r²SCAN+rVV10's structures, and not those methods' own minima or saddles. RPBE has no dispersion term, so can put a state that dispersion binds, as it does a large adsorbed molecule, far too high.", "search": "Paths were searched with the potential PET-MAD (PET-MAD-S 1.6, learned from r²SCAN without spin), with D3(BJ) added. From 2 choices of reacting atoms it relaxed 112 poses with the bonds half made, tried to climb from 16 of them to saddles, and drove the bonds from 10 other starts, and found 25 paths, repeats included. One of the lowest paths was then tried in DFT. Each saddle has a negative curvature in DFT, and was followed down on both sides. A lower path, or another reaction altogether, may exist. Any barrier between the gas and the path's start wasn't searched for in DFT.", "zero_point_terms": "They are harmonic, from the vibrations of 12 atoms at and around the reacting bonds, with all the others held. Each is for r²SCAN+rVV10's own states, and needn't suit a method whose value is between others. None is given for a value whose free molecule isn't wholly among those atoms.", "warnings": "The optimiser's points go through the program's interface for dynamics, which can warn of a trajectory's energy whenever the search jumps to an unrelated structure. A real change of electronic state at a given structure shows against its single point, and is then listed as a doubt."}, "known_errors": ["This sort of step missed our check against measurements. Against 3 measured activation energies of hydrides' and HCl's sticking on Si(001) and Ge(001), with zero-point terms added and the lowest of our mechanisms for each, r²SCAN+rVV10 was off by 0.33 eV on average (98% of their mean size), and too low in each. On the same structures the error was 0.26 eV (77%) in HSE06-D3(BJ), 0.21 eV (62%) in rev-vdW-DF2, 0.19 eV (57%) in RPBE. An apparent activation energy of sticking is only a rough measure of the saddle's energy from the gas.", "In 94 random steps of this kind, a second search with two to four times the tries found a path more than 0.1 eV lower, or one with no barrier, in 6, where barriers averaged 1.0 eV. Six slower ones hadn't ended, and neither search can find a mechanism that wasn't among its routes.", "On our structures, mostly of non-metals, VASP's single points repeated 133 of r²SCAN+rVV10's barriers to 0.008 eV on average (1% of their mean size), and 159 reaction energies to 0.012 eV (1%). A finer k-mesh moved such values by under 0.01 eV on average (under 1%), and by 0.17 eV at most.", "Energies are electronic ones, extrapolated to no smearing, with no zero-point, thermal or entropy terms and no spin–orbit coupling. They hold for this slab and coverage, and the slab's size wasn't varied for this case."], "doubts": ["Some of these results are doubtful; see the notes after them."], "reacting_bonds": {"site_and_mechanism": "CH(CH₃)₂ goes to a surface Si atom and H to the other", "bonds_to_form": ["C231–Si18", "H240–Si19"], "bonds_to_break": ["C231–H240"]}, "outcome": "One saddle was found on the path.", "values": [{"quantity": "barrier", "definition": "The energy of the saddle less that of the path's start.", "eV": {"r²SCAN+rVV10": 1.0, "HSE06-D3(BJ)": 0.93, "rev-vdW-DF2": 0.77, "RPBE": 1.3, "ωB97M-V": 0.8}, "agreement": "The slab's 4 methods with dispersion span 0.23 eV, or 23% of r²SCAN+rVV10's value.", "zero_point_term_to_add_eV": {"r²SCAN+rVV10": -0.17}}, {"quantity": "saddle's energy from the gas", "definition": "The energy of the saddle less that of the reactants apart. It's negative where the saddle lies below the gas's level.", "eV": {"r²SCAN+rVV10": 0.7, "HSE06-D3(BJ)": 0.54, "rev-vdW-DF2": 0.46, "RPBE": 1.47, "ωB97M-V": 0.44}, "agreement": "The slab's 4 methods with dispersion agree on the sign, and span 0.26 eV, or 37% of r²SCAN+rVV10's value. RPBE, without dispersion, has the same sign as r²SCAN+rVV10."}, {"quantity": "reverse barrier", "definition": "The energy of the saddle less that of the path's end.", "eV": {"r²SCAN+rVV10": 3.12, "HSE06-D3(BJ)": 3.2, "rev-vdW-DF2": 2.89, "RPBE": 2.86, "ωB97M-V": 3.44}, "agreement": "The slab's 4 methods with dispersion span 0.55 eV, or 18% of r²SCAN+rVV10's value.", "zero_point_term_to_add_eV": {"r²SCAN+rVV10": -0.11}}, {"quantity": "largest rise", "definition": "Each method's own largest rise from one state to a later one, between the reactants and the products, among the states that it calculated. In r²SCAN+rVV10 it's from the path's start to the saddle.", "eV": {"r²SCAN+rVV10": 1.0, "HSE06-D3(BJ)": 0.93, "rev-vdW-DF2": 0.77, "RPBE": 1.47, "ωB97M-V": 0.8}, "agreement": "The slab's 4 methods with dispersion span 0.23 eV, or 23% of r²SCAN+rVV10's value.", "zero_point_term_to_add_eV": {"r²SCAN+rVV10": -0.17}}, {"quantity": "adsorption energy", "definition": "The energy of the path's start less that of the reactants apart. It's negative where the gas binds, before it reacts. Only places near the reacting sites were searched.", "eV": {"r²SCAN+rVV10": -0.31, "HSE06-D3(BJ)": -0.39, "rev-vdW-DF2": -0.31, "RPBE": 0.17, "ωB97M-V": -0.36}, "agreement": "The slab's 4 methods with dispersion agree on the sign, and span 0.08 eV, or 26% of r²SCAN+rVV10's value. RPBE, without dispersion, has the opposite sign to r²SCAN+rVV10."}, {"quantity": "reaction energy", "definition": "The energy of the path's end less that of the reactants apart. It's negative where the step releases energy. The product is the minimum in which this path ends, and may not be the lowest.", "eV": {"r²SCAN+rVV10": -2.43, "HSE06-D3(BJ)": -2.66, "rev-vdW-DF2": -2.42, "RPBE": -1.39, "ωB97M-V": -3.0}, "agreement": "The slab's 4 methods with dispersion agree on the sign, and span 0.58 eV, or 24% of r²SCAN+rVV10's value. RPBE, without dispersion, has the same sign as r²SCAN+rVV10."}], "rate_constants": {"about": "log₁₀ of rates in s⁻¹ over one saddle at one site, by harmonic transition-state theory. Each takes its method's energies, and r²SCAN+rVV10's quantum vibrations of the atoms that the zero-point terms cover, with those under 50 cm⁻¹ raised to that. The spread is that of the methods with dispersion. It isn't the whole error, since tunnelling, other paths, anharmonic motion and the other atoms' entropy are left out. None is given where a barrier is too low for the theory, or from a molecule that the method binds by under 3kT. They haven't been checked against measurements, and aren't rates of growth or etching.", "tables": [{"of": "From the path's start over the saddle. The molecule can desorb instead, so this doesn't rank gases by how readily they react.", "rates": [{"celsius": 1100, "log10_per_second": {"r²SCAN+rVV10": null, "HSE06-D3(BJ)": 10.3, "rev-vdW-DF2": null, "RPBE": null, "ωB97M-V": 10.7}}]}, {"of": "Backwards from the path's end over the saddle.", "rates": [{"celsius": 1100, "log10_per_second": {"r²SCAN+rVV10": 2.3, "HSE06-D3(BJ)": 2.0, "rev-vdW-DF2": 3.2, "RPBE": 3.3, "ωB97M-V": 1.2}, "spread_in_decades": 2.0}, {"celsius": 1350, "log10_per_second": {"r²SCAN+rVV10": 4.1, "HSE06-D3(BJ)": 3.8, "rev-vdW-DF2": 4.8, "RPBE": 4.9, "ωB97M-V": 3.1}, "spread_in_decades": 1.7}, {"celsius": 1600, "log10_per_second": {"r²SCAN+rVV10": 5.4, "HSE06-D3(BJ)": 5.1, "rev-vdW-DF2": 6.0, "RPBE": 6.1, "ωB97M-V": 4.5}, "spread_in_decades": 1.5}]}]}, "notes": ["rev-vdW-DF2's values are less sure, since the program warned of the path's start (changed order).", "RPBE's values are less sure, since the program warned of the surface before the step and the path's start (changed order)."], "states": {"about": "All of these are r²SCAN+rVV10's, unless a key names another method. An atom's number is its place in the cell, and a bonded neighbour is any atom within about 1.3 times the sum of the covalent radii, which at a saddle can be a mere contact. Energies count from the surface before the step, with any arriving gas far away. An imaginary wavenumber is from DFT's curvature along a direction that the optimiser's model gave, so its size is a lower limit. Stiff vibrations are the harmonic ones above 1300 cm⁻¹, of the atoms around the reacting bonds alone. Atoms' moments are Hirshfeld's. A slab's gap and edges are those of the whole thin slab at its k-points, surface states and underside included, so they aren't the material's own. Those points omit Γ, so they can overstate even the slab's gap, and serve only to compare states. Where a molecule has no bound empty level, its LUMO is a state of its box. The dipole is the whole cell's, and is positive where its positive end is on top.", "in_order": [{"state": "the surface before the step", "is": "a minimum", "bonded_neighbours_Å": {"Si18": "C1 1.87, C2 1.87, C46 1.88", "Si19": "C3 1.87, C2 1.87, C47 1.88"}, "bader_charges_e": {"Si18": 2.15, "Si19": 2.14}, "moments_muB": {"cell": 2.0, "Si19": 0.6, "Si18": 0.6, "C2": 0.11}, "gap_eV": {"r²SCAN+rVV10": 1.71, "HSE06-D3(BJ)": 2.13}, "band_edges_from_the_vacuum_eV": {"r²SCAN+rVV10": {"highest_filled": -3.64, "lowest_empty": -1.94}, "HSE06-D3(BJ)": {"highest_filled": -3.94, "lowest_empty": -1.81}}, "dipole_e_Å": 2.48}, {"state": "the arriving gas", "is": "a molecule of C₃H₈", "lengths_Å": {"C231–H240": 1.09}, "stiff_vibrations_per_cm": [1319, 1359, 1495, 3012, 3046], "bonded_neighbours_Å": {"C231": "H240 1.09, H241 1.09, C236 1.52, C232 1.52", "H240": "C231 1.09"}, "bader_charges_e": {"C231": 0.09, "H240": -0.03}, "homo_lumo_gap_eV": {"r²SCAN+rVV10": 7.92, "HSE06-D3(BJ)": 8.3}}, {"state": "the path's start", "is": "a minimum", "energy_eV": -0.31, "lengths_Å": {"C231–Si18": 4.17, "H240–Si19": 4.59, "C231–H240": 1.1}, "stiff_vibrations_per_cm": [1313, 1351, 1490, 3004, 3033], "bonded_neighbours_Å": {"Si18": "C1 1.87, C2 1.87, C46 1.88", "Si19": "C3 1.87, C2 1.87, C47 1.88", "C231": "H241 1.10, H240 1.10, C236 1.52, C232 1.52", "H240": "C231 1.10"}, "bader_charges_e": {"Si18": 2.16, "Si19": 2.15, "C231": 0.08, "H240": -0.03, "sum over the atoms from the gas": -0.03}, "moments_muB": {"cell": 2.0, "Si19": 0.58, "Si18": 0.56, "C2": 0.11}, "gap_eV": {"r²SCAN+rVV10": 1.65, "HSE06-D3(BJ)": 2.09}, "dipole_e_Å": 2.47}, {"state": "the saddle", "is": "a saddle", "energy_eV": 0.7, "lengths_Å": {"C231–Si18": 2.31, "H240–Si19": 2.03, "C231–H240": 1.32}, "angles_deg": {"H240–C231–Si18": 68, "C231–H240–Si19": 158}, "imaginary_wavenumber_per_cm": 914, "stiff_vibrations_per_cm": [1309, 1451, 2863], "bonded_neighbours_Å": {"Si18": "C2 1.82, C1 1.85, C46 1.86, C231 2.31", "Si19": "C2 1.91, C3 1.93, C47 1.95", "C231": "H241 1.11, H240 1.32, C236 1.53, C232 1.54, Si18 2.31", "H240": "C231 1.32"}, "bader_charges_e": {"Si18": 2.71, "Si19": 1.82, "C231": -0.34, "H240": 0.06, "sum over the atoms from the gas": -0.25}, "gap_eV": {"r²SCAN+rVV10": 2.39, "HSE06-D3(BJ)": 2.85}, "dipole_e_Å": 2.57}, {"state": "the path's end", "is": "a minimum", "energy_eV": -2.43, "lengths_Å": {"C231–Si18": 1.95, "H240–Si19": 1.5, "C231–H240": 3.35}, "stiff_vibrations_per_cm": [1331, 2136, 3012], "bonded_neighbours_Å": {"Si18": "C2 1.87, C1 1.88, C46 1.93, C231 1.95", "Si19": "H240 1.50, C3 1.86, C2 1.86, C47 1.88", "C231": "H241 1.10, C232 1.53, C236 1.54, Si18 1.95", "H240": "Si19 1.50"}, "bader_charges_e": {"Si18": 2.84, "Si19": 2.88, "C231": -0.63, "H240": -0.71, "sum over the atoms from the gas": -1.41}, "gap_eV": {"r²SCAN+rVV10": 3.28, "HSE06-D3(BJ)": 3.89}, "dipole_e_Å": 2.52}]}, "structures": {"about": "Positions in Å of the reacting groups and the atoms that hold them, with the vacuum along +z. The slab is periodic in its plane, so two bonded atoms may be printed a cell apart. The minima and saddles are r²SCAN+rVV10's.", "the path's start": "C1 1.53 9.73 13.13; C2 4.61 9.71 13.13; C3 7.70 9.73 13.13; Si18 3.06 8.86 12.50; Si19 6.16 8.87 12.50; C46 3.07 8.88 10.62; C47 6.15 8.88 10.62; C231 3.58 5.20 14.42; C232 4.84 4.38 14.19; H233 4.65 3.49 13.58; H234 5.60 4.98 13.68; H235 5.28 4.05 15.14; C236 3.84 6.43 15.28; H237 2.94 7.02 15.41; H238 4.21 6.14 16.27; H239 4.60 7.06 14.81; H240 3.16 5.52 13.46; H241 2.82 4.57 14.89", "the saddle": "C1 1.54 9.72 13.14; C2 4.62 9.85 13.11; C3 7.66 9.70 13.14; Si18 3.12 9.00 12.52; Si19 6.08 8.74 12.59; C46 3.08 8.87 10.66; C47 6.15 8.87 10.64; C231 3.48 7.13 13.81; C232 3.77 5.62 13.77; H233 3.45 5.17 12.83; H234 4.84 5.43 13.89; H235 3.24 5.12 14.58; C236 3.71 7.66 15.23; H237 3.27 8.64 15.40; H238 3.29 6.97 15.96; H239 4.79 7.74 15.42; H240 4.58 7.50 13.18; H241 2.40 7.19 13.60", "the path's end": "C1 1.52 9.75 13.12; C2 4.62 9.75 13.12; C3 7.69 9.74 13.12; Si18 3.07 8.83 12.62; Si19 6.15 8.88 12.51; C46 3.07 8.85 10.69; C47 6.15 8.87 10.63; C231 2.91 7.29 13.81; C232 3.52 5.89 13.66; H233 3.19 5.38 12.76; H234 4.61 5.92 13.67; H235 3.21 5.28 14.51; C236 3.29 7.80 15.21; H237 2.90 8.79 15.44; H238 2.91 7.11 15.97; H239 4.38 7.83 15.32; H240 6.16 7.48 13.04; H241 1.82 7.14 13.82"}, "notes_on_the_results": {"doubts": ["The total spin changes between the path's start and the saddle. The crossing between the spin states wasn't calculated, and may lie higher or slow the step.", "The single point of the surface before the step has a force of 0.11 eV/Å, where the run that made its structure had 0.02.", "The program warned of the electronic state or energy of the surface before the step (changed order).", "The single point of the path's start has a force of 0.13 eV/Å, where the run that made its structure had 0.03."]}, "run_times": ["relaxations with the learned potential PET-MAD and D3(BJ) (230 atoms): 50 s on 8 vCPUs (Intel Xeon).", "r²SCAN+rVV10 relaxation in our DFT code, with the learned potential PET-MAD choosing the steps, 7 runs (230 to 241 atoms): 86 to 525 s each on 16 vCPUs (AMD EPYC).", "r²SCAN+rVV10 single point in our DFT code, with a search for lower electronic states, 10 runs (230 to 241 atoms): 158 to 455 s each on 16 vCPUs (AMD EPYC).", "search for the step's paths with the learned potential PET-MAD and D3(BJ) (241 atoms): 2,649 s on 16 vCPUs (AMD EPYC).", "r²SCAN+rVV10 relaxation of a molecule in our DFT code, with the learned potential PET-MAD choosing the steps (11 atoms): 15 s on 8 vCPUs (AMD EPYC).", "r²SCAN+rVV10 single point of a molecule in our DFT code, with a search for lower electronic states (11 atoms): 20 s on 8 vCPUs (AMD EPYC).", "r²SCAN+rVV10 search for saddles and their ends in our DFT code, with the learned potential PET-MAD choosing the steps (241 atoms): 1,845 s on 16 vCPUs (AMD EPYC).", "rev-vdW-DF2 single point of a molecule in our DFT code, with a search for lower electronic states (11 atoms): 13 s on 8 vCPUs (AMD EPYC).", "RPBE single point of a molecule in our DFT code, with a search for lower electronic states (11 atoms): 7 s on 8 vCPUs (AMD EPYC).", "HSE06-D3(BJ) single point of a molecule in our DFT code, with a search for lower electronic states (11 atoms): 15 s on 8 vCPUs (AMD EPYC).", "ωB97M-V single point of a molecule in our DFT code, with a search for lower electronic states (11 atoms): 43 s on 8 vCPUs (AMD EPYC).", "rev-vdW-DF2 single point in our DFT code, with a search for lower electronic states (230 atoms): 230 s on 16 vCPUs (AMD EPYC).", "RPBE single point in our DFT code, with a search for lower electronic states (230 atoms): 151 s on 16 vCPUs (AMD EPYC).", "HSE06-D3(BJ) single point in our DFT code, with a search for lower electronic states (230 atoms): 31 s on one H200.", "ωB97M-V single point in our DFT code, with a search for lower electronic states (230 atoms): 98 s on one H200.", "rev-vdW-DF2 single points on 3 structures in our DFT code, with a search for lower electronic states (241 atoms): 462 s on 16 vCPUs (AMD EPYC).", "RPBE single points on 3 structures in our DFT code, with a search for lower electronic states (241 atoms): 398 s on 16 vCPUs (AMD EPYC).", "HSE06-D3(BJ) single points on 3 structures in our DFT code, with a search for lower electronic states (241 atoms): 89 s on one H200.", "ωB97M-V single points on 3 structures in our DFT code, with a search for lower electronic states (241 atoms): 264 s on one H200.", "r²SCAN+rVV10 force constants by finite differences in our DFT code, 4 runs (230 to 241 atoms): 1,249 to 2,613 s each on 16 vCPUs (AMD EPYC).", "r²SCAN+rVV10 force constants by finite differences in our DFT code (11 atoms): 82 s on 8 vCPUs (AMD EPYC)."]}